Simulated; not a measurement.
{"formula": "LiMnF5", "space_group": "Pmmn", "property": "effective masses", "method": {"name": "r²SCAN+U without spin–orbit coupling or phonons, as the bare bands' conductivity masses, averaged over each edge's carriers at 300 K", "program": "The DFT code and BoltzTraP2 26.3.1"}, "notes": ["A carrier's mass is the harmonic mean over directions.", "The distance to the next band is the least at one k-point, among the states within 0.1 eV of the edge.", "The masses are averaged over magnetic domains.", "The moments are held in their order, which a real crystal may have lost at 300 K. Another order, even of nearly the same energy, can halve or double a heavy mass.", "Values are capped at 50 mₑ. A heavier mass is only rough, and the interpolation's noise can make it far too light.", "These masses can depend strongly on the U, and with the same U two codes differed by a quarter in one of our tests. Real carriers in such a crystal may hop as small polarons, which are left out.", "The remaining notes are on the crystal's structure and ground state.", "In our tests on five chlorides and bromides, the gap in r²SCAN with a U was up to 1.5 eV too narrow. We have tested no fluoride, whose gap may be several eV too narrow.", "r²SCAN+U can choose the wrong magnetic order, or give one to a crystal that really has none."], "caution": "Some of these results are doubtful; see the notes after them.", "values": {"electron_mass_mₑ": 1.1, "electron_masses_by_direction_mₑ": {"along c": 0.39, "along a": 27, "along b": "over 50"}, "electron_density_of_states_mass_mₑ": 5.1, "effective_density_of_conduction_states_at_300_K_per_cm3": 2.9e+20, "distance_to_the_next_conduction_band_of_its_spin_eV": 0.0, "hole_mass_mₑ": 7.2, "hole_masses_by_direction_mₑ": {"along a": 5.5, "along b": 5.7, "along c": 16}, "hole_density_of_states_mass_mₑ": 9.1, "effective_density_of_valence_states_at_300_K_per_cm3": 6.9e+20, "distance_to_the_next_valence_band_of_its_spin_eV": 0.0}, "structure": {"origin_choice": 2, "cell": {"a": 6.554, "b": 7.02, "c": 3.719}, "sites": [["Li", "2a", 0.25, 0.25, 0.0596], ["Mn", "2b", 0.25, 0.75, 0.2494], ["F", "2b", 0.25, 0.75, 0.7513], ["F", "4e", 0.25, 0.0037, 0.2523], ["F", "4f", 0.0225, 0.25, 0.7482]], "relaxed_in": "r²SCAN+U (U = 1.7 eV on Mn)", "starting_structure": "a calculated one from the Materials Project"}, "ground_state": {"method": "r²SCAN+U", "program": "dft", "energy_above_hull_meV_per_atom": 36, "magnetic_order": "antiferromagnetic"}, "notes_on_the_results": {"notes": ["Electrons: 0.39 mₑ along c, 26.7 along a and 66 along b, with a harmonic mean of 1.14. Their density-of-states mass, with all bands and valleys, is 5.11 mₑ. At the edge's own wavevector, the next band of its spin lies 0.05 eV higher. Among the states within 0.1 eV of the edge, that vertical distance falls to zero.", "The gap of these bands, 2.21 eV, is well under HSE06's, 3.76, but HSE06 can overstate the gaps of such compounds, so either may be the nearer.", "The magnetic cell is twice as large as the crystal's primitive cell. That folds the bands, so the next band can be the same one, brought from another wavevector.", "The remaining notes are on the crystal's structure and ground state.", "Another structure of this formula, one from the Materials Project in space group P-1, lies 14 meV per atom below the crystal."], "on_the_method": {"known_error": "We have no test on magnets or on bands as narrow as its holes', whose masses depend strongly on the functional and the U, and whose real carriers often hop as small polarons."}}, "run_times": {"this_property": ["r²SCAN+U single point with band energies, 5 runs (28 atoms, 120 k-points, spin-polarised): from 28 s (bands at 52 k-points) to 87 s (bands at 320 k-points) on 16 vCPUs (Intel Xeon), summing to 4.7 min.", "BoltzTraP2, band interpolation and Boltzmann transport (28 atoms, 24 bands, 563 irreducible k-points): 8 s on 4 vCPUs (AMD EPYC).", "Together these used 75 vCPU-minutes."]}}